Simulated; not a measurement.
{"what": "The least recoil energy that knocks HfBr off a surface, as in sputtering and in the ion step of plasma atomic layer etching", "surface": "bare monoclinic HfO₂(-111), then modified (O replaced by 2 Br: 1 in the cell, or 0.8 per nm²)", "kick": "It's given to the group HfBr, led by its Hf, with ligands that it shared with its neighbours, along the outward normal. All its atoms get the same velocity, whereas a real collision usually hits one. Of a recoil of the Hf alone, only 69% would be the motion of the group as a whole, so its threshold could be quite different.", "series": "Other records change the material, its ending, the modifier, its coverage, the kicked atoms or the angle.", "method": "Born–Oppenheimer molecular dynamics in plane-wave PAW DFT, with r²SCAN in VASP, a cutoff of 400 eV and no dipole correction. It has Γ alone, Gaussian smearing of 0.08 eV, whose free energy it follows, and the PAW files Br, Hf_pv and O.", "search": "The kicked atoms are given one common velocity, and the rest start still, at 0 K. Velocity Verlet moves them on VASP's forces, with no thermostat and a time step that keeps each move under about 0.1 Å. As bonds stretch, the electrons are solved again from spin-polarised starts, and a lower state is taken. A trial near the threshold then goes back to about where that state became the lower. The energy that it still gains is added to the outward motion of the kicked atoms and their ligands. A trial ends once the leading atom has turned back, or has come clear, with whatever it carries, by 2.5 Å more than the covalent radii's sum and at least 4 Å, or by 0.8 Å less once it's over the whole slab and pulled by under 0.2 eV/Å. One that does neither in 1.6 ps or 700 steps, or that nears the slab's next image, counts as not leaving. One that is clear counts as leaving if it has energy to spare. That is its kinetic energy along the normal, less the binding that remains and the numerical drift of the total energy, of which a hot molecule, or one with atoms that weren't kicked, is charged only its rise's share. The binding comes from the slab and the fragment calculated apart, each neutral and as it stands. Kicks are tried until one that takes it off and one that doesn't lie within 6%. That assumes that a stronger kick never does less, which can fail where the atom runs into others or can take them with it. Where that seemed likely, a weaker kick was tried too.", "limits": "This is one site and one direction, and counts only the first flight. What leaves is taken to be neutral, and the electrons stay in their lowest state that was found. Their total spin is free to change, which a real flight may be too quick for, and would then cost more. There are no vibrations, which would spread the threshold, and no spin–orbit coupling, which would lower it for a heavy open-shell atom. It isn't the ion energy at which sputtering begins, since an ion passes on only part of its energy, and that has to be turned outwards.", "check_against_measurements": "Three thresholds in r²SCAN were checked against electron-beam damage. A threshold's largest part is the energy to free an atom, which was checked by 24 elements' cohesive energies, without zero-point or spin–orbit terms. In r²SCAN those are a mean of 0.36 eV (6%) off, and the differences between elements 0.51 eV (25%), of which 94% have the right sign. The three thresholds meet the marks that were set beforehand, and those differences miss theirs, of 20%. Neither check has a surface of this sort, so it's unchecked.", "slab": "Hf₃₆Br₂O₇₁, over 131 Å². The slab was cut from the bulk crystal, with 3 trilayers, of which the lowest is held. Its back is bare and relaxed. The modified layer is the lowest, in r²SCAN+rVV10 in our DFT code, of those that learned potentials proposed after 6,007 trial structures. A plasma leaves a layer that is less ordered, and often thicker. Its lattice is r²SCAN+rVV10's, from our DFT code. Its free atoms were relaxed in r²SCAN in VASP, to a largest force of 0.03 eV/Å.", "threshold_in_r²SCAN": {"eV": 20.4, "between_eV": [19.95, 20.69], "found": "where the spare energy vanishes, by interpolation", "the_Hf_leaves_just_above_it_as": "HfBr₂O"}, "the_kicked_atoms": {"about": "In r²SCAN, before the kick. Bonds are judged by distance, up to 1.25 times the covalent radii's sum, but none is counted between a compound's cations, and only one for an H on a non-metal. Bader's charges scatter by about 0.1 e between like atoms.", "kicked_mass_Da": 258.4, "depth_of_the_Hf_under_the_highest_atom_Å": 1.98, "bonds_to_the_rest_Å": {"Hf–O": [2.04, 2.07, 2.13, 2.15, 2.19], "Hf–Br": [3.11], "Br–Hf": [2.85]}, "bonds_within_the_group_Å": {"Hf–Br": [2.71]}, "in_the_way": "Going straight, a kicked Hf would pass 2.40 Å from Br 107. They're 3.11 Å apart at rest, and their covalent radii sum to 2.95. That atom is carried off too.", "Bader_charges_e": {"the_kicked_Hf": 2.58, "the_whole_group": 1.92, "mean_of_the_atoms_that_hold_it": {"Br": -0.66, "Hf": 2.58, "O": -1.3}}, "the_slab's_gap_on_these_k_points_eV": 4.2}, "frozen_removal_energy": {"about": "The energy to take the kicked atoms far away with every atom frozen, theirs and the slab's, as single points on the r²SCAN structure. The slab and the free atoms are each neutral, and each the lowest that a few starting spins led to. The other methods start from r²SCAN's electronic states, and only rVV10 has long-range dispersion. Nothing relaxes, so it's more than a desorption energy.", "eV": {"r²SCAN": 21.14, "r²SCAN+rVV10": 21.64, "PBEsol": 20.79, "RPBE": 18.38, "HSE06": 21.23}, "the_methods": "agree that it costs energy", "spread_eV": 3.26, "spread_%_of_r²SCAN's": 15.4, "moments_in_r²SCAN_μB": {"free HfBr": 1, "the slab that is left": 3.0}}, "trials_in_r²SCAN": [{"kick_eV": 16.96, "outcome": "the Hf turned back", "after_fs": 318, "steps_calculated": 126, "highest_rise_of_the_group's_centre_Å": 3.41, "drift_of_the_total_energy_%_of_the_kick": 3.3}, {"kick_eV": 19.23, "outcome": "the Hf turned back", "after_fs": 508, "steps_calculated": 232, "highest_rise_of_the_group's_centre_Å": 4.66, "drift_of_the_total_energy_%_of_the_kick": 5.5}, {"kick_eV": 19.95, "outcome": "HfBr₂O comes clear, but would fall back", "after_fs": 506, "steps_calculated": 237, "highest_rise_of_the_group's_centre_Å": 5.27, "binding_that_remains_eV": 0.08, "spare_eV": -0.17, "drift_of_the_total_energy_%_of_the_kick": 4.9}, {"kick_eV": 20.69, "outcome": "HfBr₂O leaves", "after_fs": 471, "steps_calculated": 224, "highest_rise_of_the_group's_centre_Å": 5.8, "binding_that_remains_eV": 0.07, "spare_eV": 0.1, "drift_of_the_total_energy_%_of_the_kick": 4.2}, {"kick_eV": 22.27, "outcome": "HfBr₂O leaves", "after_fs": 421, "steps_calculated": 211, "highest_rise_of_the_group's_centre_Å": 6.42, "binding_that_remains_eV": 0.05, "spare_eV": 0.82, "drift_of_the_total_energy_%_of_the_kick": 3.3}, {"kick_eV": 25.79, "outcome": "HfBr₂O leaves", "after_fs": 256, "steps_calculated": 132, "highest_rise_of_the_group's_centre_Å": 5.36, "kinetic_energy_along_the_normal_eV": 2.81, "binding_that_remains_eV": 0.22, "spare_eV": 2.37, "gained_by_changes_of_spin_state_eV": 0.04, "drift_of_the_total_energy_%_of_the_kick": 1.9}, {"kick_eV": 27.21, "outcome": "HfBr₂O leaves", "after_fs": 263, "steps_calculated": 137, "highest_rise_of_the_group's_centre_Å": 5.64, "kinetic_energy_along_the_normal_eV": 3.14, "binding_that_remains_eV": 0.2, "spare_eV": 2.73, "gained_by_changes_of_spin_state_eV": 0.03, "drift_of_the_total_energy_%_of_the_kick": 1.6}, {"kick_eV": 29.9, "outcome": "HfBr₂ leaves", "after_fs": 221, "steps_calculated": 92, "highest_rise_of_the_group's_centre_Å": 5.87, "kinetic_energy_along_the_normal_eV": 5.01, "binding_that_remains_eV": 0.45, "spare_eV": 4.4, "gained_by_changes_of_spin_state_eV": 0.03, "drift_of_the_total_energy_%_of_the_kick": 0.7}], "the_slowest_flight_that_left": {"about": "In r²SCAN, after the kick of 20.69 eV. The rise, the kinetic energy and the pull are along the normal, for the centre of mass of the kicked atoms with any ligands that hung on them, less any that have broken away. Their moment is that within the PAW spheres, which hold only part of it.", "columns": ["fs", "rise_Å", "kinetic_energy_eV", "the_cell's_potential_energy_eV", "pull_back_eV_per_Å", "moment_μB"], "rows": [[14.47, 0.56, 18.8, 1.74, 5.58, 0.0], [28.92, 1.08, 15.49, 4.34, 6.85, 0.0], [44.21, 1.57, 12.23, 6.71, 6.35, 0.0], [60.45, 2.03, 9.35, 8.62, 6.28, 0.0], [80.73, 2.51, 6.06, 11.23, 7.49, 0.0], [109.74, 3.0, 2.2, 11.48, 3.79, 0.0], [151.74, 3.5, 0.72, 12.58, 4.49, 0.0], [218.18, 4.01, 0.87, 15.95, -0.79, 0.0], [274.21, 4.5, 0.97, 13.26, 0.94, 0.0], [342.34, 5.01, 0.7, 15.38, -2.54, 0.0], [404.07, 5.5, 0.68, 14.32, 2.92, 0.0]], "hardest_pull_eV_per_Å": 8.45, "at_a_rise_of_Å": 2.84, "as_HfBr₂O_comes_clear": {"angle_from_the_normal_deg": 46, "kinetic_energy_of_its_sideways_motion_eV": 0.48, "kinetic_energy_of_its_rotation_and_vibration_eV": 3.88, "kinetic_energy_of_the_slab_eV": 3.05, "largest_move_of_an_atom_of_the_slab_Å": 0.95}}, "tests_of_the_method": {"The frozen removal energy in r²SCAN on a shifted 2×2 mesh": {"eV": 21.19, "difference_eV": 0.04, "difference_%": 0.2}}, "structure": {"about": "In Å, with atoms counted from 0.", "cell": [[11.87, 0.0, 0.0], [-4.945, 11.033, 0.0], [0.0, 0.0, 23.8]], "symbols": ["O", "O", "O", "O", "O", "O", "O", "O", "O", "Hf", "Hf", "Hf", "O", "O", "O", "Hf", "Hf", "Hf", "Hf", "Hf", "Hf", "O", "O", "O", "Hf", "Hf", "Hf", "O", "O", "O", "O", "O", "O", "O", "O", "O", "O", "O", "O", "O", "O", "O", "O", "O", "O", "Hf", "Hf", "Hf", "O", "O", "O", "Hf", "Hf", "Hf", "Hf", "Hf", "Hf", "O", "O", "O", "Hf", "Hf", "Hf", "O", "O", "O", "O", "O", "O", "O", "O", "O", "O", "O", "O", "O", "O", "O", "O", "O", "O", "Hf", "Hf", "Hf", "O", "O", "O", "Hf", "Hf", "Hf", "Hf", "Hf", "Hf", "O", "O", "O", "Hf", "Hf", "Hf", "O", "O", "O", "O", "O", "O", "O", "O", "Br", "Br"], "positions": [[-3.286, 10.529, 2.0], [2.319, 6.852, 2.0], [7.924, 3.174, 2.0], [4.985, 4.093, 2.448], [10.59, 0.416, 2.448], [-0.62, 7.771, 2.448], [4.385, 0.5, 2.553], [5.045, 7.855, 2.553], [-1.22, 4.177, 2.553], [-1.768, 9.662, 2.904], [3.837, 5.984, 2.904], [9.442, 2.306, 2.904], [2.559, 4.306, 2.949], [8.164, 0.628, 2.949], [-3.046, 7.983, 2.949], [3.79, 2.556, 3.16], [4.451, 9.911, 3.16], [-1.815, 6.234, 3.16], [0.645, 3.773, 3.445], [6.25, 0.095, 3.445], [6.91, 7.45, 3.445], [1.771, 1.988, 3.136], [2.431, 9.343, 3.136], [8.036, 5.665, 3.136], [0.579, 0.316, 3.425], [1.239, 7.671, 3.425], [6.844, 3.994, 3.425], [5.826, 2.098, 3.943], [6.486, 9.454, 3.943], [0.221, 5.776, 3.943], [0.09, 9.564, 4.154], [5.695, 5.886, 4.154], [-0.571, 2.208, 4.154], [-2.697, 10.416, 4.492], [2.908, 6.738, 4.492], [8.513, 3.06, 4.492], [3.738, 2.876, 5.124], [4.397, 10.253, 5.117], [-1.869, 6.586, 5.126], [1.032, 3.861, 5.486], [6.631, 0.174, 5.497], [7.299, 7.532, 5.493], [0.218, 0.263, 5.726], [0.89, 7.635, 5.729], [6.496, 3.945, 5.727], [5.488, 2.025, 6.024], [6.161, 9.375, 6.032], [-0.129, 5.713, 6.017], [4.227, 0.425, 6.257], [4.881, 7.778, 6.174], [-1.39, 4.113, 6.173], [0.356, 9.613, 6.312], [5.982, 5.918, 6.263], [-0.279, 2.245, 6.267], [-2.692, 10.881, 6.497], [2.947, 7.195, 6.452], [8.548, 3.553, 6.491], [-1.559, 9.035, 6.57], [4.036, 5.349, 6.551], [9.657, 1.674, 6.589], [2.762, 3.753, 6.724], [8.388, 0.097, 6.708], [-2.848, 7.455, 6.757], [1.77, 1.835, 7.016], [2.422, 9.184, 7.037], [8.039, 5.524, 7.03], [1.621, 5.61, 7.252], [7.229, 1.924, 7.255], [-3.976, 9.284, 7.264], [4.533, 2.919, 7.61], [5.115, 10.186, 7.599], [-1.09, 6.571, 7.619], [0.447, 10.047, 8.402], [6.01, 6.384, 8.267], [-0.226, 2.812, 8.245], [-2.36, 10.932, 8.621], [3.241, 7.265, 8.563], [8.817, 3.57, 8.597], [2.432, 3.702, 8.796], [8.03, -0.01, 8.804], [-3.204, 7.375, 8.839], [1.376, 1.798, 9.334], [2.202, 9.044, 9.166], [7.7, 5.467, 9.327], [0.144, 0.164, 9.264], [0.948, 7.494, 9.618], [6.506, 3.779, 9.644], [2.019, 5.681, 9.3], [7.598, 1.994, 9.304], [-3.582, 9.383, 9.432], [4.491, 3.254, 9.565], [5.14, 10.602, 9.55], [-1.1, 6.905, 9.573], [5.684, 1.431, 9.776], [6.365, 8.868, 9.832], [0.135, 5.162, 9.838], [-0.7, 10.896, 9.855], [5.121, 7.159, 9.856], [-1.192, 3.499, 9.83], [-1.532, 8.874, 9.968], [3.888, 5.31, 10.173], [9.475, 1.604, 10.16], [3.292, 1.762, 10.214], [3.944, 9.015, 10.252], [-2.313, 5.361, 10.275], [6.621, 6.293, 10.747], [0.285, 2.584, 10.738], [-3.077, 10.546, 11.831], [1.129, 9.988, 11.629]], "held_atoms": [0, 1, 2, 3, 4, 5, 6, 7, 8, 9, 10, 11, 12, 13, 14, 15, 16, 17, 18, 19, 20, 21, 22, 23, 24, 25, 26, 27, 28, 29, 30, 31, 32, 33, 34, 35], "kicked_atoms": [96, 108], "direction_of_the_kick": [0, 0, 1], "moves_of_over_0.2_Å_by_the_end_of_the_trial_at_20.69_eV": {"O 58": [-0.07, -0.08, -0.31], "O 63": [0.09, 0.03, -0.44], "O 65": [0.01, 0.07, 0.19], "O 68": [-0.13, -0.16, 0.04], "O 70": [0.0, 0.21, -0.05], "O 72": [-0.19, -0.59, -0.06], "O 73": [-0.2, -0.44, 0.04], "O 74": [0.02, -0.36, 0.01], "O 75": [-0.52, -0.03, 0.04], "O 76": [-0.14, -0.16, 0.0], "O 79": [-0.25, -0.13, -0.1], "O 80": [0.41, 0.29, 0.25], "Hf 81": [-0.07, -0.25, 0.27], "Hf 82": [-0.2, -0.11, -0.21], "Hf 83": [-0.18, -0.16, 0.0], "O 84": [-0.15, -0.31, 0.88], "O 85": [-0.02, -0.17, 0.25], "Hf 87": [-0.03, -0.23, 0.02], "Hf 88": [-0.16, -0.16, -0.03], "Hf 89": [-0.44, -0.06, -0.07], "Hf 90": [-0.04, -0.32, 0.08], "Hf 91": [-0.33, -0.11, -0.09], "Hf 92": [0.04, -0.33, 0.0], "O 93": [-0.04, -0.04, 0.27], "O 94": [-0.39, -0.13, -0.57], "O 95": [-0.08, -0.28, -0.27], "Hf 96": [-1.41, 1.08, 6.09], "Hf 97": [-0.21, -0.21, -0.11], "Hf 98": [-0.08, -0.17, -0.13], "O 99": [0.97, 2.36, 6.27], "O 102": [-0.37, 0.26, 0.41], "O 103": [-0.27, -0.02, -0.15], "O 105": [-0.01, 0.2, -0.08], "O 106": [-0.24, 0.0, 0.12], "Br 107": [0.95, 0.2, 1.77], "Br 108": [-2.79, 4.48, 5.15]}}, "run_times": ["r²SCAN relaxation in VASP (109 atoms): 851 s on 32 vCPUs (Intel Xeon).", "single point in VASP (r²SCAN), 10 runs (105 to 109 atoms): 175 to 1,927 s each on 32 vCPUs (AMD EPYC, Intel Xeon).", "single points of a free atom or molecule in VASP, in several spin states (r²SCAN), 7 runs (2 to 4 atoms): 102 to 415 s each on 16 vCPUs (AMD EPYC, Intel Xeon).", "a leg of a r²SCAN trajectory in VASP, 37 runs (109 atoms): 552 to 5,075 s each on 32 vCPUs (AMD EPYC, Intel Xeon).", "single points in VASP (r²SCAN, r²SCAN+rVV10, PBEsol, RPBE), 2 runs (107 to 109 atoms): 202 to 639 s each on 32 vCPUs (AMD EPYC).", "single points of a free atom or molecule in VASP, in several spin states (r²SCAN, r²SCAN+rVV10, PBEsol, RPBE) (2 atoms): 164 s on 16 vCPUs (Intel Xeon).", "r²SCAN single point in VASP, with Bader's charges by critic2 (109 atoms): 133 s on 32 vCPUs (AMD EPYC).", "single points in VASP (r²SCAN, HSE06), 2 runs (107 to 109 atoms): 1,256 to 2,441 s each on 32 vCPUs (AMD EPYC).", "single points of a free atom or molecule in VASP, in several spin states (r²SCAN, HSE06) (2 atoms): 243 s on 16 vCPUs (AMD EPYC)."]}